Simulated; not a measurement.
{"formula": "Ba3CaBi2O9", "space_group": "P-3m1", "property": "Seebeck coefficient against doping and temperature", "of": {"carriers": "holes"}, "method": {"name": "Boltzmann equation at a constant relaxation time, on r²SCAN's bands with spin–orbit coupling", "program": "The DFT code and BoltzTraP2 26.3.1", "known_error": "In our tests on 18 doped crystals with gaps under 1 eV in r²SCAN, it missed 76 measured coefficients by 24 μV/K in the median, and nine in ten by under 100."}, "notes": ["BoltzTraP2 interpolated the bands from 128 k-points that symmetry leaves distinct, and misses further points near the edges by about 2 meV.", "The undoped values hang on the gap, and the coefficient above all on the assumption that electrons and holes have the same relaxation time. At 300 K they hold only for a perfect crystal, since a real one's defects can outnumber so few carriers. At 300 K the coefficient can be tens of μV/K off, since the sums count no state over 18 kT from the Fermi level.", "Each mass is that of one parabolic band with as many holes and the same conductivity or Seebeck coefficient. Those are of the holes alone, and count the undoped crystal's own among them.", "The values without an axis are for grains of all orientations side by side.", "While one sign of carrier conducts, the coefficient depends on how the relaxation time changes with energy, and not on its length. The second set of values has scattering in proportion to the density of states, which in doped crystals missed measurements by more, nearly always falling short, and sometimes had the wrong sign.", "Doping only moves the Fermi level in the static crystal's bands, which is crude at 10²¹ per cm³. Phonon drag and polarons are left out, and whether the crystal can be so doped or so heated isn't calculated."], "caution": "Some of these results are doubtful; see the notes after them.", "values": {"net_doping_per_cm3": [1e+18, 1e+19, 1e+20, 1e+21], "seebeck_coefficient_microvolt_per_K": {"300 K": [743, 545, 348, 159], "600 K": [-95, 570, 414, 218], "900 K": [-221, -87, 411, 256]}, "seebeck_coefficient_with_scattering_by_density_of_states_microvolt_per_K": {"300 K": [676, 481, 288, 126], "600 K": [-461, -430, 321, 185], "900 K": [-256, -308, -347, 176]}, "seebeck_coefficient_by_axis_microvolt_per_K": {"a": {"300 K": [745, 547, 350, 162], "600 K": [-100, 574, 418, 222], "900 K": [-225, -91, 414, 260]}, "c": {"300 K": [738, 540, 343, 152], "600 K": [-82, 563, 405, 208], "900 K": [-211, -78, 402, 245]}}, "conductivity_over_relaxation_time_1e18_per_ohm_m_s": {"300 K": [0.012, 0.12, 1.2, 12], "600 K": [0.039, 0.1, 1.0, 9.7], "900 K": [0.58, 0.39, 0.89, 8.2]}, "conductivity_over_relaxation_time_by_axis_1e18_per_ohm_m_s": {"a": {"300 K": [0.012, 0.12, 1.2, 12], "600 K": [0.043, 0.11, 1.1, 10], "900 K": [0.64, 0.43, 0.97, 9.0]}, "c": {"300 K": [0.011, 0.11, 1.1, 10], "600 K": [0.033, 0.091, 0.87, 8.2], "900 K": [0.47, 0.32, 0.74, 6.7]}}, "undoped_seebeck_coefficient_microvolt_per_K": {"300 K": -690, "600 K": -336, "900 K": -228}, "undoped_seebeck_coefficient_with_scattering_by_density_of_states_microvolt_per_K": {"300 K": -851, "600 K": -396, "900 K": -250}, "undoped_seebeck_coefficient_by_axis_microvolt_per_K": {"a": {"300 K": -697, "600 K": -340, "900 K": -231}, "c": {"300 K": -671, "600 K": -327, "900 K": -218}}, "undoped_conductivity_over_relaxation_time_1e18_per_ohm_m_s": {"300 K": 0.00012, "600 K": 0.064, "900 K": 0.62}, "undoped_conductivity_over_relaxation_time_by_axis_1e18_per_ohm_m_s": {"a": {"300 K": 0.00013, "600 K": 0.07, "900 K": 0.69}, "c": {"300 K": 0.0001, "600 K": 0.054, "900 K": 0.5}}, "undoped_carriers_of_each_sign_per_cm3": {"300 K": 950000000000000.0, "600 K": 5.6e+17, "900 K": 5.9e+18}, "fermi_level_below_the_valence_band_top_eV": {"300 K": [-0.15, -0.09, -0.03, 0.04], "600 K": [-0.36, -0.25, -0.13, 0.0], "900 K": [-0.46, -0.4, -0.24, -0.06]}, "conductivity_mass_in_electron_masses": {"300 K": [2.3, 2.3, 2.4, 2.5], "600 K": [2.8, 2.8, 2.8, 2.9], "900 K": [3.3, 3.3, 3.3, 3.4]}, "seebeck_mass_in_electron_masses": {"300 K": [6.9, 6.9, 6.9, 6.6], "600 K": [5.9, 5.9, 5.8, 5.6], "900 K": [5.3, 5.3, 5.3, 5.1]}, "highest_power_factor_over_relaxation_time_1e10_W_per_m_K2_s": {"300 K": 29, "600 K": 46, "900 K": 54}, "doping_at_that_power_factor_per_cm3": {"300 K": 9e+20, "600 K": 1e+21, "900 K": 1e+21}, "seebeck_coefficient_at_that_power_factor_microvolt_per_K": {"300 K": 165, "600 K": 218, "900 K": 256}, "gap_of_these_bands_eV": 0.54}, "structure": {"cell": {"a": 6.065, "c": 7.454}, "sites": [["Ba", "1a", 0, 0, 0], ["Ba", "2d", "1/3", "2/3", 0.3392], ["Ca", "1b", 0, 0, 0.5], ["Bi", "2d", "1/3", "2/3", 0.8301], ["O", "3e", 0.5, 0, 0], ["O", "6i", 0.1716, 0.8284, 0.6794]], "relaxed_in": "r²SCAN", "starting_structure": "a calculated one from the Alexandria database"}, "ground_state": {"method": "r²SCAN", "program": "dft", "energy_above_hull_meV_per_atom": 7, "magnetic_order": "none"}, "notes_on_the_results": {"notes": ["The undoped crystal's own electrons and holes change the coefficient by 10 μV/K or more up to 10¹⁹ per cm³ at 600 K and up to 10²⁰ at 900 K, and the second set's often at heavier doping and lower temperature too. Those values, of which some even have their sign reversed, hang on the gap, and on giving electrons and holes the same relaxation time. r²SCAN usually makes a gap too narrow. HSE06 gives these bands a gap of 1.38 eV.", "The bands have a gap of 0.54 eV, against a gap of 0.54 eV without spin–orbit coupling.", "Within 0.3 eV of their top, the valence bands have maxima at A (one valley, shared by 2 bands), at A (one valley, 0.02 eV lower), at A (one valley, 0.22 eV lower) and at a point near k = (0, 0, 0.29) (2 valleys, 0.26 eV lower). Here k is in the reciprocal axes of the conventional cell. Valleys with a barrier of under 15 meV between them count as one.", "The highest power factor is sought among the dopings of 10¹⁷ to 10²¹ per cm³ that give the coefficient the carriers' own sign, and leave the Fermi level within 0.5 eV of the gap. At 600 and 900 K it is still rising at one of those limits.", "The remaining notes are on the crystal's structure and ground state.", "The crystal lies 7 meV per atom above another structure of this formula, one from the Materials Project in space group Immm.", "At its size, the gap in r²SCAN is typically 20 to 40% too narrow, by our tests, and can be under half the real one."]}, "run_times": {"this_property": ["r²SCAN+SOC single point with band energies, 3 runs (15 atoms, 100 k-points): from 15 s (bands at 24 k-points) to 47 s (bands at 114 k-points) on 16 vCPUs (Intel Xeon), summing to 92 s.", "BoltzTraP2, band interpolation and Boltzmann transport (15 atoms, 15 bands, 128 irreducible k-points): 6 s on 4 vCPUs (AMD EPYC).", "BoltzTraP2, band interpolation and search for valleys (15 atoms, 15 bands, 128 irreducible k-points): 2 s on 4 vCPUs (AMD EPYC).", "Together these used 25 vCPU-minutes."]}}